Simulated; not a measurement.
{"formula": "InIrO4", "space_group": "I4_1md", "property": "orbital make-up of the electronic states", "method": {"name": "r²SCAN, with Löwdin's projections of the states", "program": "our DFT code", "known_error": "In our tests on 61 crystals, our DFT code and VASP agreed within 0.05 eV on a centre and 1 point on a share nine times in ten, but another choice of orbitals often changes a share by 10 to 60% of itself, and typically moves a centre by 0.1 eV, or by 0.3 for an early metal's d and 0.7 for a metal's p."}, "notes": ["Our DFT code projects the states on free atoms' orbitals, made orthogonal by Löwdin's method, and our own script averages over energy, so counts and shares are approximate.", "A shell's centre is the mean energy of the middle 80% of its filled states, over all its element's atoms, and its marks are the means around their 10% and 90% points. Its count includes its share of the bonds, so a formally empty shell has one too.", "What a shell has below the lowest energy that is counted, as in the 2s bands of N, O and F, is left out, so its count can be short.", "Energies are from the Fermi level, and states are counted down to −12 eV, or −17 for In 5s. A shell may have gaps between its marks, so its centre is a mean and needn't be a level. Weight in a distant band can pull a mark far out, and the centre too.", "Densities of states are of both spins, and are converged to about 5%, except beside narrow peaks and in dips. Those at the Fermi level are averaged over about 0.1 eV, so beside a steep edge they take in its tail.", "The rest of the states lies in shells that aren't named, such as most elements' outer s, or in no orbital, as between the atoms. Most metals' empty p shells aren't projected on, so their neighbours' counts and shares take in part of that weight.", "These states are calculated without spin–orbit coupling, which would split In 5p and Ir 5d.", "The remaining notes are on the crystal's structure and ground state.", "Without a U, r²SCAN can turn an insulating oxide or halide with moments into a metal.", "The magnetic orders were compared without spin–orbit coupling, which is strong on Ir, and can change which is lowest.", "r²SCAN can give a metal moments that are too large, or that the real one lacks, and can choose the wrong order."], "caution": "The crystal's structure or ground state is in some doubt; see the notes after the results.", "structure": {"cell": {"a": 6.583, "c": 6.524}, "sites": [["In", "4a", 0, 0, 0], ["Ir", "4a", 0, 0, 0.4911], ["O", "8b", 0, 0.1869, 0.2666], ["O", "8b", 0, 0.1999, 0.7312]], "relaxed_in": "r²SCAN", "starting_structure": "a calculated one from the Alexandria database"}, "values": {"filled_shells": {"In 5s": {"electrons_per_atom": 0.5, "centre_eV": -5.81, "lower_mark_eV": -7.8, "upper_mark_eV": -1.7}, "In 5p": {"electrons_per_atom": 0.6, "centre_eV": -4.57, "lower_mark_eV": -7.2, "upper_mark_eV": -1.6}, "Ir 5d": {"electrons_per_atom": 6.4, "centre_eV": -4.13, "lower_mark_eV": -7.4, "upper_mark_eV": -0.6}, "O 2p": {"electrons_per_atom": 4.8, "centre_eV": -3.81, "lower_mark_eV": -7.0, "upper_mark_eV": -1.2}}, "states_at_the_fermi_level_per_eV_per_atom": 0.055, "mean_states_per_eV_per_atom_in_ranges_from_the_fermi_level": {"−1.5 to 0 eV": 0.45, "−0.3 to 0 eV": 0.3, "0 to 0.3 eV": 0.14, "0 to 1.5 eV": 0.22}, "shares_at_the_fermi_level_percent": {"O 2p": 49, "Ir 5d": 45, "In 5s": 1, "In 5p": 1, "the rest": 4}, "states_at_the_fermi_level_per_eV_per_atom_of_its_element": {"In 5s": 0.004, "In 5p": 0.003, "Ir 5d": 0.15, "O 2p": 0.041}}, "ground_state": {"method": "r²SCAN", "program": "our DFT code", "energy_above_hull_meV_per_atom": 65, "magnetic_order": "antiferromagnetic"}, "notes_on_the_results": {"notes": ["Within 1.5 eV of the Fermi level the density of states, per eV and atom and averaged over about 0.1 eV, is highest (0.86) at +0.60 eV. It stays above half of that from +0.38 to +0.72 eV. Within 1.5 eV of the Fermi level it is lowest (0.000) at the upper end of that range.", "The remaining notes are on the crystal's structure and ground state.", "Another structure of this formula, one from OQMD in space group P2_1/c, lies 40 meV per atom below the crystal.", "Spin–orbit coupling takes the ground state's density of states at the Fermi level from 0.06 to 0.08 per eV per atom.", "By the formula's charges, its Ir has four 5d electrons, and in an octahedron spin–orbit coupling usually leaves such an ion with no moment (J = 0). So the real crystal may well have no moments on Ir, and no order of them. In our tests K₂OsBr₆ and Ba₂YIrO₆ kept their moments even with the coupling, though both are really non-magnetic (Warzanowski et al., doi:10.1103/PhysRevB.108.125120, 2023; and Hammerath et al., arXiv:1707.06027, 2017)."]}, "run_times": {"this_property": ["Our DFT code, r²SCAN single point with density of states (12 atoms, 8×8×8 k-mesh, 14×14×14 k-mesh for the density of states, spin-polarised): 1.8 min on 16 vCPUs (AMD EPYC)."]}}